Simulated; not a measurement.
{"formula": "Sr2CuO2ICl", "space_group": "I4mm", "property": "refractive index and optical absorption", "method": {"name": "r²SCAN+rVV10 by independent particles, moved to HSE06's gap, without excitons, local fields, phonons or spin–orbit coupling", "program": "dft", "known_error": "We have no test on magnets, and in our tests on 54 other crystals with direct gaps over 1.2 eV, it missed the refractive index measured below the gap by 3% on average."}, "notes": ["The onsets share the error of HSE06's gap. In our tests on nine magnetic oxides of copper, HSE06's gap was always wider than the measured one, by 1.4 eV on average.", "The remaining notes are on the crystal's structure and ground state.", "Without a U, the gap in r²SCAN+rVV10 of a compound with moments on an open d shell can be several times too narrow.", "r²SCAN+rVV10 can choose the wrong magnetic order, or give one to a crystal that really has none."], "caution": "Some of these results are doubtful; see the notes after them.", "values": {"refractive_index_at_long_wavelengths": 2.1, "electronic_permittivity": 4.4, "refractive_index_at_589_nm": 2.29, "refractive_index_at_589_nm_by_polarisation": {"across c": 2.43, "along c": 1.96}, "birefringence_at_long_wavelengths": 0.252, "birefringence_at_589_nm": 0.47, "abbe_number": null, "onset_of_direct_absorption_at_1_per_μm_eV": 2.69, "onset_above_band_gap_eV": 0.01, "onset_of_direct_absorption_at_10_per_μm_eV": 2.8, "direct_absorption_at_589_nm_per_μm": 0, "efficiency_of_an_ideal_solar_cell_0.5_μm_thick_by_direct_absorption_percent": 9.0}, "structure": {"cell": {"a": 3.978, "c": 17.81}, "sites": [["Sr", "2a", 0, 0, 0], ["Sr", "2a", 0, 0, 0.1869], ["Cu", "2a", 0, 0, 0.5909], ["O", "4b", 0, 0.5, 0.0906], ["I", "2a", 0, 0, 0.3984], ["Cl", "2a", 0, 0, 0.7479]], "relaxed_in": "r²SCAN+rVV10", "starting_structure": "a calculated one from the Open Quantum Materials Database"}, "ground_state": {"method": "r²SCAN+rVV10", "program": "dft", "energy_above_hull_meV_per_atom": 9, "magnetic_order": "antiferromagnetic"}, "notes_on_the_results": {"notes": ["Every transition is moved up by 1.54 eV, which makes the least direct gap 2.68 eV, as in HSE06. That is also its band gap.", "The transition across r²SCAN+rVV10's least direct gap is forbidden or nearly so: its Kane energy 2|p|²/m is under 0.01 eV. The first transition at that point whose mean Kane energy is 1 eV or more lies 3.03 eV higher.", "Some polarisation reaches 1 per μm at 2.68 eV, and at 3.84 eV all of them do, a spread of 1.16 eV. By axis, it is first reached at 2.68 eV across c and 3.84 eV along c.", "Up to 10 eV, the mean ε₂, smoothed by 0.1 eV, has peaks of 6.9 at 2.9 eV, 2.0 at 3.7 eV, 0.87 at 4.5 eV and 6.0 at 9.2 eV.", "The mean index rises by 0.3432 from 656 to 486 nm, for an Abbe number of 3.8, which doesn't count, since the crystal absorbs at or near those wavelengths.", "Sunlight (AM1.5G) offers 4.2 mA/cm² above the band gap of 2.68 eV, of which a film 500 nm thick on a mirror, with no reflection at its front, absorbs 4.1. With only the radiative loss of a perfect absorber with that gap, a film's efficiency would be 9.0%. That is as uncertain as the absorption near the edge.", "The shift exceeds the gap that it corrects, so the strength of the absorption near the edge is uncertain. Where that absorption is strong, the index is uncertain too, even at long wavelengths. In a magnet one shift for all transitions is crude, and those within an ion's own shell, which colour many such crystals, are missing. If p, d or f levels of I form a band edge, spin–orbit coupling mixes them, which can brighten a weak or forbidden transition, though not one that parity forbids, and can shrink the spread between polarisations."]}, "run_times": {"this_property": ["HSE06 single point with band energies (14 atoms, 24 k-points, bands at 4 k-points, spin-polarised): 37 s on 16 vCPUs (AMD EPYC).", "r²SCAN+rVV10 single point with independent-particle optics (14 atoms, 189 k-points, 150 bands, k·p interpolation between the k-points, spin-polarised): 76 s on 16 vCPUs (AMD EPYC).", "r²SCAN+rVV10 single point with independent-particle optics (14 atoms, 189 k-points, 1 k-point for the optics, 40 empty bands, spin-polarised): 43 s on 16 vCPUs (AMD EPYC).", "Together these used 42 vCPU-minutes."]}}